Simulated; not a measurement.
{"formula": "SrTeO3·H2O", "space_group": "P2_1/c", "property": "Seebeck coefficient against doping and temperature", "of": {"carriers": "holes"}, "method": {"name": "Boltzmann equation at a constant relaxation time, on r²SCAN's bands with spin–orbit coupling and without rVV10", "program": "The DFT code and BoltzTraP2 26.3.1", "known_error": "In our only tests with gaps over 1 eV in r²SCAN, on three oxides and TiCoSb, whose gaps reach 2.2 eV, it fell short of all 14 measured coefficients, typically by a third."}, "notes": ["BoltzTraP2 interpolated the bands from 119 k-points that symmetry leaves distinct, and misses further points near the edges by about 1 meV.", "Each mass is that of one parabolic band with as many holes and the same conductivity or Seebeck coefficient.", "The values without an axis are for grains of all orientations side by side. In so low a symmetry the axes are the conductivity's principal ones, which are found anew at each doping and temperature.", "While one sign of carrier conducts, the coefficient depends on how the relaxation time changes with energy, and not on its length. The second set of values has scattering in proportion to the density of states, which in doped crystals missed measurements by more, nearly always falling short, and sometimes had the wrong sign.", "Doping only moves the Fermi level in the static crystal's bands, which is crude at 10²¹ per cm³. Phonon drag and polarons are left out, and whether the crystal can be so doped or so heated isn't calculated.", "The remaining notes are on the crystal's structure and ground state.", "The gap in r²SCAN+rVV10 is typically 20 to 30% too narrow, by our tests."], "caution": "Some of these results are doubtful; see the notes after them.", "values": {"net_doping_per_cm3": [1e+18, 1e+19, 1e+20, 1e+21], "seebeck_coefficient_microvolt_per_K": {"300 K": [701, 503, 306, 118], "600 K": [763, 565, 366, 169], "900 K": [798, 600, 402, 204]}, "seebeck_coefficient_with_scattering_by_density_of_states_microvolt_per_K": {"300 K": [644, 446, 253, 86], "600 K": [727, 529, 331, 138], "900 K": [776, 578, 380, 185]}, "seebeck_coefficient_by_axis_microvolt_per_K": {"best conducting": {"300 K": [697, 498, 302, 108], "600 K": [752, 554, 356, 156], "900 K": [791, 593, 394, 197]}, "second": {"300 K": [709, 511, 316, 135], "600 K": [780, 582, 384, 188], "900 K": [811, 612, 414, 215]}, "third": {"300 K": [700, 501, 305, 116], "600 K": [760, 561, 363, 165], "900 K": [792, 593, 395, 195]}}, "conductivity_over_relaxation_time_1e18_per_ohm_m_s": {"300 K": [0.0049, 0.048, 0.48, 4.1], "600 K": [0.0031, 0.031, 0.31, 2.7], "900 K": [0.0022, 0.022, 0.21, 1.9]}, "conductivity_over_relaxation_time_by_axis_1e18_per_ohm_m_s": {"best conducting": {"300 K": [0.0083, 0.083, 0.81, 6.9], "600 K": [0.005, 0.05, 0.49, 4.2], "900 K": [0.0033, 0.033, 0.33, 2.9]}, "second": {"300 K": [0.0045, 0.045, 0.45, 4.0], "600 K": [0.0033, 0.033, 0.33, 3.0], "900 K": [0.0025, 0.025, 0.24, 2.3]}, "third": {"300 K": [0.0017, 0.017, 0.17, 1.4], "600 K": [0.0011, 0.011, 0.11, 0.94], "900 K": [0.00075, 0.0075, 0.074, 0.66]}}, "fermi_level_below_the_valence_band_top_eV": {"300 K": [-0.15, -0.09, -0.03, 0.05], "600 K": [-0.36, -0.24, -0.12, 0.01], "900 K": [-0.59, -0.42, -0.24, -0.05]}, "conductivity_mass_in_electron_masses": {"300 K": [5.8, 5.8, 5.9, 6.9], "600 K": [8.9, 9.0, 9.1, 10], "900 K": [13, 13, 13, 15]}, "seebeck_mass_in_electron_masses": {"300 K": [5.0, 5.0, 5.0, 4.4], "600 K": [4.0, 4.0, 4.0, 3.6], "900 K": [3.5, 3.5, 3.5, 3.3]}, "highest_power_factor_over_relaxation_time_1e10_W_per_m_K2_s": {"300 K": 6.7, "600 K": 7.9, "900 K": 8.0}, "doping_at_that_power_factor_per_cm3": {"300 K": 5e+20, "600 K": 8e+20, "900 K": 1e+21}, "seebeck_coefficient_at_that_power_factor_microvolt_per_K": {"300 K": 177, "600 K": 192, "900 K": 204}, "gap_of_these_bands_eV": 4.29}, "structure": {"cell": {"a": 7.647, "b": 7.13, "c": 8.286, "beta": 107.27}, "sites": [["Sr", "4e", 0.1028, 0.143, 0.3361], ["H", "4e", 0.3039, 0.053, 0.709], ["H", "4e", 0.4913, 0.0817, 0.6688], ["Te", "4e", 0.2909, 0.6801, 0.5076], ["O", "4e", 0.0669, 0.6924, 0.9493], ["O", "4e", 0.2002, 0.0187, 0.8571], ["O", "4e", 0.2801, 0.5806, 0.7135], ["O", "4e", 0.357, 0.0832, 0.616]], "relaxed_in": "r²SCAN+rVV10", "starting_structure": "a calculated one from the Materials Project"}, "ground_state": {"method": "r²SCAN+rVV10", "program": "dft", "energy_above_hull_meV_per_atom": 0, "magnetic_order": "none"}, "notes_on_the_results": {"notes": ["The holes are so heavy that they may hop rather than move in bands, which the calculation assumes.", "The bands have a gap of 4.29 eV, against a gap of 4.32 eV without spin–orbit coupling.", "Within 0.3 eV of their top, the valence bands have maxima at Γ (one valley), at a point near k = (0.25, 0.5, −0.21) (2 valleys, 0.12 eV lower), at Γ (one valley, 0.15 eV lower) and at the zone-boundary point k = (0.5, 0.5, −0.5) (one valley, shared by 2 bands, 0.23 eV lower). Here k is in the reciprocal axes of the conventional cell. Valleys with a barrier of under 15 meV between them count as one.", "The highest power factor is sought among the dopings of 10¹⁷ to 10²¹ per cm³ that give the coefficient the carriers' own sign, and leave the Fermi level within 0.5 eV of the gap. At 900 K it is still rising at one of those limits."]}, "run_times": {"this_property": ["r²SCAN single point (32 atoms, 24 k-points): 17 s on 4 vCPUs (AMD EPYC).", "r²SCAN single point (32 atoms, 90 k-points): 13 s on 16 vCPUs (AMD EPYC).", "r²SCAN single point with band energies (32 atoms, 24 k-points, bands at 73 k-points): 19 s on 16 vCPUs (AMD EPYC).", "r²SCAN single point with band energies (32 atoms, 24 k-points, bands at 5 k-points): 23 s on 4 vCPUs (AMD EPYC).", "r²SCAN+SOC single point with band energies, 2 runs (32 atoms, 24 k-points): 49 s (bands at 32 k-points) and 1.9 min (bands at 115 k-points) on 16 vCPUs (Intel Xeon).", "BoltzTraP2, band interpolation and Boltzmann transport (32 atoms, 20 bands, 119 irreducible k-points): 5 s on 4 vCPUs (AMD EPYC).", "BoltzTraP2, band interpolation and search for valleys (32 atoms, 20 bands, 119 irreducible k-points): 2 s on 4 vCPUs (AMD EPYC).", "Together these used 55 vCPU-minutes."]}}